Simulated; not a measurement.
{"material": "Li(110) on ScB₂(10−11) (aluminium diboride structure)", "family": "metal films on borides", "design": {"metal": "Li(110)", "substrate": "ScB2(10-11)"}, "interface": "Li(110) on ScB₂(10−11) (aluminium diboride structure)", "metal_structure": "bcc", "model": "A clean film on a clean face, at 0 K. It is strained to a common cell with at least six of its atoms to a layer, and never to a smaller one or a multiple of that, even where the two lattices match, so it usually meets the face at many different sites. The work of adhesion is the work to part them, or twice the metal's surface energy if that is less. The contact angle follows from it by the Young–Dupré equation.", "method": "r²SCAN+rVV10 with PAW at 450 eV, in the DFT code. The learned potential PET-MAD searched for the face's reconstruction and the film's placing, and DFT relaxed the lowest that it found, with the ceramic's lower half held and the film's outer layers rigid. There is no dipole correction. Each material's crystal and surface energy, and an insulator's band edges, were calculated once beforehand, and aren't among this design's timed runs.", "check_against_measurements": {"summary": "The work of adhesion was compared with published wetting, mostly read at second hand (Samsonov 1973, Passerone 2006 and 2007, and others). Nearly all is of liquid drops, whose works were divided by 0.78, the median ratio of the liquids' measured tensions to the calculated surface energies. On 18 pairs, changes were 1.21 J/m² off, against 1.36 for predicting none. All 18 were calculated to wet fully, though 13 were measured at over 90°, perhaps on oxidised faces. Each value is then twice the metal's surface energy, whatever the substrate. With one disputed pair, Cu on TiB₂, the method is no better than predicting no change. The height is unchecked. Those pairs are all on TiB₂, ZrB₂ and HfB₂, so the other borides are unchecked, as are films of Sb, Bi and compounds.", "properties": {"work of adhesion": {"bar": "missed, with an error in a change of 1.21 J/m² where at most 0.45 was allowed, and 55% of signs right where 80% were needed", "least_change_taken_as_resolved": "1.3 J/m²"}}}, "caution": "Some of these results are doubtful; see the notes after them.", "work_of_adhesion_J_per_m2": 1.1, "work_to_part_J_per_m2": 1.92, "work_to_part_before_sides_relax_J_per_m2": 2.34, "work_to_part_by_PET_MAD_J_per_m2": 1.89, "given_back_as_sides_relax_J_per_m2": {"film": 0.28, "ceramic": 0.13}, "contact_angle_degrees": 0, "metal_surface_energy_J_per_m2": 0.55, "ceramic_surface_energy_mean_of_both_faces_J_per_m2": 2.68, "first_layer_above_highest_ceramic_atom_angstrom": 1.96, "first_layer_to_nearest_ceramic_atom": {"Li–B": {"least_angstrom": 2.27, "mean_angstrom": 2.5, "film_atoms": 12, "film_atoms_near_the_least": 8, "near_means_within_angstrom": 0.35}, "Li–Sc": {"least_angstrom": 2.86, "mean_angstrom": 3.08, "film_atoms": 12, "film_atoms_near_the_least": 12, "near_means_within_angstrom": 0.35}}, "in_the_top_angstrom_of_a_cell_of_the_bare_face": "2 B and 1 Sc", "area_angstrom2": 97.7, "film_principal_strains": [-0.0003, -0.0456], "angle_as_laid_between_film_shortest_in_plane_bond_and_face_shortest_repeat_degrees": 29.5, "k_mesh": [3, 3, 1], "crystals": ["ScB₂ is indexed in P6/mmm, with a = 3.139 Å, c = 3.518 Å, as DFT relaxed it. It started from the Crystallography Open Database's entry 1510831, which PET-MAD relaxed first."], "structure_relaxed_by_PET_MAD": {"cell_angstrom": [[-1.579, -8.881, 0.0], [10.475, -2.96, 0.0], [0.0, 0.0, 27.461]], "elements": ["B", "B", "B", "B", "B", "B", "B", "Sc", "Sc", "Sc", "Sc", "Sc", "Sc", "Sc", "B", "B", "B", "B", "B", "B", "B", "B", "B", "B", "B", "B", "B", "B", "Sc", "Sc", "Sc", "Sc", "Sc", "Sc", "Sc", "B", "B", "B", "B", "B", "B", "B", "B", "B", "B", "B", "B", "B", "B", "Sc", "Sc", "Sc", "Sc", "Sc", "Sc", "Sc", "B", "B", "B", "B", "B", "B", "B", "B", "B", "B", "B", "B", "B", "B", "Sc", "Sc", "Sc", "Sc", "Sc", "Sc", "Sc", "B", "B", "B", "B", "B", "B", "B", "Li", "Li", "Li", "Li", "Li", "Li", "Li", "Li", "Li", "Li", "Li", "Li", "Li", "Li", "Li", "Li", "Li", "Li", "Li", "Li", "Li", "Li", "Li", "Li", "Li", "Li", "Li", "Li", "Li", "Li", "Li", "Li", "Li", "Li", "Li", "Li", "Li", "Li", "Li", "Li", "Li", "Li", "Li", "Li", "Li", "Li", "Li", "Li"], "positions_angstrom": [[3.859, -8.624, 5.5], [-0.856, -8.624, 5.5], [2.814, -5.664, 5.5], [8.574, -8.624, 5.5], [1.769, -2.703, 5.5], [7.529, -5.664, 5.5], [6.484, -2.703, 5.5], [6.269, -7.773, 5.573], [1.554, -7.773, 5.573], [5.224, -4.813, 5.573], [0.509, -4.813, 5.573], [4.179, -1.853, 5.573], [9.939, -4.813, 5.573], [7.314, -10.734, 5.573], [3.881, -6.952, 5.987], [-0.834, -6.952, 5.987], [2.836, -3.991, 5.987], [8.596, -6.952, 5.987], [1.791, -1.031, 5.987], [7.551, -3.991, 5.987], [4.926, -9.912, 5.987], [4.997, -6.558, 7.416], [0.282, -6.558, 7.416], [3.952, -3.598, 7.416], [9.712, -6.558, 7.416], [1.327, -9.518, 7.416], [8.667, -3.598, 7.416], [6.042, -9.518, 7.416], [3.65, -8.699, 7.844], [-1.065, -8.699, 7.844], [2.605, -5.739, 7.844], [8.365, -8.699, 7.844], [1.56, -2.778, 7.844], [7.32, -5.739, 7.844], [6.275, -2.778, 7.844], [6.004, -7.868, 8.146], [1.289, -7.868, 8.146], [4.959, -4.908, 8.146], [0.244, -4.908, 8.146], [3.914, -1.948, 8.146], [9.674, -4.908, 8.146], [7.049, -10.828, 8.146], [7.03, -7.503, 9.608], [2.313, -7.507, 9.62], [5.983, -4.545, 9.612], [1.27, -4.547, 9.619], [4.936, -1.585, 9.614], [0.227, -1.585, 9.61], [8.079, -10.464, 9.605], [4.671, -6.673, 9.945], [-0.045, -6.672, 9.958], [3.626, -3.715, 9.942], [9.387, -6.674, 9.946], [2.578, -0.751, 9.953], [8.342, -3.712, 9.915], [5.714, -9.63, 9.92], [3.34, -8.808, 10.33], [-1.368, -8.807, 10.321], [2.302, -5.85, 10.338], [8.061, -8.801, 10.32], [1.259, -2.89, 10.33], [7.013, -5.844, 10.324], [5.963, -2.888, 10.318], [4.403, -8.439, 11.797], [-0.328, -8.439, 11.814], [3.364, -5.481, 11.807], [9.103, -8.426, 11.804], [2.314, -2.518, 11.798], [8.07, -5.461, 11.785], [7.035, -2.507, 11.773], [6.749, -7.601, 12.094], [2.034, -7.603, 12.127], [5.717, -4.636, 12.109], [0.991, -4.646, 12.119], [4.668, -1.679, 12.106], [-0.057, -1.686, 12.09], [7.795, -10.554, 12.074], [4.412, -6.778, 12.408], [-0.344, -6.775, 12.428], [3.367, -3.811, 12.385], [9.103, -6.759, 12.411], [2.294, -0.852, 12.42], [8.081, -3.792, 12.317], [5.454, -9.733, 12.33], [6.566, -14.103, 14.078], [5.93, -11.236, 14.107], [4.201, -15.288, 14.78], [8.758, -15.254, 14.796], [9.717, -11.588, 14.141], [7.223, -17.343, 14.075], [11.247, -14.408, 14.066], [12.304, -12.126, 14.742], [11.223, -9.34, 14.755], [12.248, -17.303, 14.094], [13.805, -15.062, 14.798], [14.992, -11.564, 14.114], [4.32, -13.862, 17.127], [4.903, -10.988, 17.052], [5.453, -8.163, 17.127], [6.678, -15.677, 16.957], [7.303, -12.717, 16.786], [7.862, -9.765, 16.496], [9.295, -16.844, 17.189], [9.96, -13.772, 16.959], [10.43, -10.931, 17.143], [11.837, -18.695, 16.863], [12.09, -15.706, 16.943], [12.884, -12.786, 17.212], [5.855, -13.318, 19.505], [6.381, -10.358, 19.505], [5.328, -16.279, 19.505], [8.342, -14.798, 19.505], [8.869, -11.838, 19.505], [7.816, -17.759, 19.505], [10.829, -16.279, 19.505], [11.356, -13.318, 19.505], [11.882, -10.358, 19.505], [13.316, -17.759, 19.505], [13.843, -14.798, 19.505], [14.369, -11.838, 19.505], [4.348, -14.058, 21.961], [4.875, -11.098, 21.961], [5.401, -8.138, 21.961], [6.835, -15.538, 21.961], [7.362, -12.578, 21.961], [7.888, -9.618, 21.961], [9.322, -17.019, 21.961], [9.849, -14.058, 21.961], [10.375, -11.098, 21.961], [11.81, -18.499, 21.961], [12.336, -15.538, 21.961], [12.862, -12.578, 21.961]]}, "structure_relaxed_by_DFT": {"cell_angstrom": [[-1.579, -8.881, 0.0], [10.475, -2.96, 0.0], [0.0, 0.0, 27.461]], "elements": ["B", "B", "B", "B", "B", "B", "B", "Sc", "Sc", "Sc", "Sc", "Sc", "Sc", "Sc", "B", "B", "B", "B", "B", "B", "B", "B", "B", "B", "B", "B", "B", "B", "Sc", "Sc", "Sc", "Sc", "Sc", "Sc", "Sc", "B", "B", "B", "B", "B", "B", "B", "B", "B", "B", "B", "B", "B", "B", "Sc", "Sc", "Sc", "Sc", "Sc", "Sc", "Sc", "B", "B", "B", "B", "B", "B", "B", "B", "B", "B", "B", "B", "B", "B", "Sc", "Sc", "Sc", "Sc", "Sc", "Sc", "Sc", "B", "B", "B", "B", "B", "B", "B", "Li", "Li", "Li", "Li", "Li", "Li", "Li", "Li", "Li", "Li", "Li", "Li", "Li", "Li", "Li", "Li", "Li", "Li", "Li", "Li", "Li", "Li", "Li", "Li", "Li", "Li", "Li", "Li", "Li", "Li", "Li", "Li", "Li", "Li", "Li", "Li", "Li", "Li", "Li", "Li", "Li", "Li", "Li", "Li", "Li", "Li", "Li", "Li"], "positions_angstrom": [[3.859, -8.624, 5.5], [-0.856, -8.624, 5.5], [2.814, -5.664, 5.5], [8.574, -8.624, 5.5], [1.769, -2.703, 5.5], [7.529, -5.664, 5.5], [6.484, -2.703, 5.5], [6.269, -7.773, 5.573], [1.554, -7.773, 5.573], [5.224, -4.813, 5.573], [0.509, -4.813, 5.573], [4.179, -1.853, 5.573], [9.939, -4.813, 5.573], [7.314, -10.734, 5.573], [3.881, -6.952, 5.987], [-0.834, -6.952, 5.987], [2.836, -3.991, 5.987], [8.596, -6.952, 5.987], [1.791, -1.031, 5.987], [7.551, -3.991, 5.987], [4.926, -9.912, 5.987], [4.997, -6.558, 7.416], [0.282, -6.558, 7.416], [3.952, -3.598, 7.416], [9.712, -6.558, 7.416], [1.327, -9.518, 7.416], [8.667, -3.598, 7.416], [6.042, -9.518, 7.416], [3.65, -8.699, 7.844], [-1.065, -8.699, 7.844], [2.605, -5.739, 7.844], [8.365, -8.699, 7.844], [1.56, -2.778, 7.844], [7.32, -5.739, 7.844], [6.275, -2.778, 7.844], [6.004, -7.868, 8.146], [1.289, -7.868, 8.146], [4.959, -4.908, 8.146], [0.244, -4.908, 8.146], [3.914, -1.948, 8.146], [9.674, -4.908, 8.146], [7.049, -10.828, 8.146], [7.041, -7.501, 9.595], [2.32, -7.504, 9.602], [5.993, -4.544, 9.593], [1.278, -4.545, 9.6], [4.945, -1.581, 9.594], [0.235, -1.582, 9.595], [8.088, -10.46, 9.592], [4.684, -6.671, 9.914], [-0.032, -6.67, 9.932], [3.64, -3.712, 9.909], [9.401, -6.67, 9.917], [2.592, -0.747, 9.923], [8.358, -3.708, 9.884], [5.732, -9.626, 9.887], [3.342, -8.806, 10.32], [-1.361, -8.804, 10.314], [2.304, -5.848, 10.324], [8.065, -8.797, 10.314], [1.261, -2.886, 10.32], [7.015, -5.843, 10.315], [5.965, -2.887, 10.313], [4.438, -8.428, 11.732], [-0.294, -8.427, 11.762], [3.393, -5.469, 11.737], [9.137, -8.415, 11.75], [2.347, -2.506, 11.73], [8.103, -5.448, 11.722], [7.066, -2.496, 11.711], [6.772, -7.592, 12.093], [2.059, -7.601, 12.116], [5.734, -4.628, 12.103], [1.01, -4.637, 12.105], [4.69, -1.678, 12.096], [-0.034, -1.676, 12.086], [7.818, -10.549, 12.065], [4.441, -6.767, 12.36], [-0.312, -6.763, 12.394], [3.392, -3.803, 12.334], [9.135, -6.745, 12.366], [2.329, -0.844, 12.376], [8.107, -3.783, 12.264], [5.483, -9.725, 12.27], [6.582, -14.096, 14.019], [5.892, -11.245, 14.059], [4.174, -15.235, 14.809], [8.787, -15.251, 14.796], [9.792, -11.565, 14.109], [7.267, -17.313, 14.038], [11.288, -14.409, 14.005], [12.362, -12.147, 14.75], [11.258, -9.33, 14.732], [12.265, -17.288, 14.024], [13.808, -15.083, 14.834], [15.053, -11.56, 14.067], [4.317, -13.86, 17.147], [4.937, -11.037, 17.011], [5.403, -8.175, 17.095], [6.649, -15.617, 16.917], [7.353, -12.696, 16.673], [7.904, -9.688, 16.548], [9.254, -16.865, 17.161], [10.003, -13.79, 16.921], [10.454, -10.966, 17.095], [11.824, -18.684, 16.805], [12.036, -15.759, 16.904], [12.942, -12.806, 17.209], [5.854, -13.319, 19.5], [6.38, -10.359, 19.5], [5.327, -16.279, 19.5], [8.341, -14.799, 19.5], [8.867, -11.839, 19.5], [7.814, -17.759, 19.5], [10.828, -16.279, 19.5], [11.354, -13.319, 19.5], [11.881, -10.359, 19.5], [13.315, -17.759, 19.5], [13.842, -14.799, 19.5], [14.368, -11.839, 19.5], [4.347, -14.059, 21.957], [4.873, -11.099, 21.957], [5.4, -8.138, 21.957], [6.834, -15.539, 21.957], [7.36, -12.579, 21.957], [7.887, -9.618, 21.957], [9.321, -17.019, 21.957], [9.848, -14.059, 21.957], [10.374, -11.099, 21.957], [11.808, -18.5, 21.957], [12.335, -15.539, 21.957], [12.861, -12.579, 21.957]]}, "work_of_adhesion_is_capped": "The calculated work to part is larger than the metal's own work of cohesion, so the work of adhesion is the latter. The work to part is the interface's, and a margin of under about 0.1 J/m² doesn't settle which would break first.", "notes_on_the_results": {"warnings": ["The first layer's atoms have moved sideways against one another by 1.1 Å in rms, so that layer has turned or rearranged under the rest of the film, and the results are for that structure. In PET-MAD this placing takes 1.89 J/m² to part, against a median of 1.88 for all 16."]}, "run_times": ["search of a film's placings with PET-MAD (132 atoms): 147 s on 16 vCPUs (AMD EPYC).", "r²SCAN+rVV10 relaxation of a slab, 5 runs (48 to 132 atoms): 32 to 737 s each on 16 vCPUs (Intel Xeon)."]}